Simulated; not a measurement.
{"formula": "Hf3TiO8", "space_group": "P-1", "property": "point defect", "of": {"defect": "Hf on Ti's site"}, "method": {"name": "HSE06 supercell at one k-point, with the atoms relaxed from where r²SCAN left them after a search in PBEsol, and corrected for its size, with r²SCAN's changes of energy in a larger supercell of 192 atoms", "program": "VASP 6.6.1, with our DFT code for the band gap and the permittivities, and pydefect 0.10.1 for the correction", "known_error": "This sort of defect wasn't checked systematically, but donors' levels deeper than 0.1 eV were 0.3 eV from measured ones on average, and anion vacancies' 0.5 eV; those tests had no larger supercell and no relaxation in the hybrid."}, "notes": ["Charges from +2 to −2 were calculated, in a supercell of 96 atoms whose images lie 10.5 Å apart. There, at one mean-value k-point, away from Γ, VASP relaxed 40 defect structures with PBEsol, and then, with r²SCAN, the best at each charge that the defect held. A relaxation stops, often at its first step in the second functional, once it is predicted to gain under 4 meV more in the first or 8 meV in the second, and that gain is counted. One that runs out of steps may have up to 50 meV left. The size correction (after Kumagai and Oba) uses a static permittivity of 18 to 30 by axis.", "Where Hf has a partly filled d or f shell, its levels are less sure, since its starting structures and spins come from semilocal functionals, and a hybrid too can misplace such a shell.", "An electron that might trap itself beside it wasn't sought. This Hf has no valence electron left to give once the defect's charge is 0, so at +2 the further holes are on the host's atoms. Only the nearest neighbours are listed, so longer bonds may be left out.", "In such a compound of Ti, HSE06's gap may be too wide as well as too narrow, and the levels' depths err with it.", "The remaining notes are on the crystal's structure and ground state.", "In a wide-gap oxide of Ti, V, Nb, Ta, Mo or W, the gap in r²SCAN is typically 0 to 15% below the measured edge of absorption, by our tests."], "caution": "Some of these results are doubtful; see the notes after them.", "structure": {"cell": {"a": 5.044, "b": 5.26, "c": 10.203, "alpha": 90.66, "beta": 90.83, "gamma": 99.17}, "sites": [["Hf", "2i", 0.2154, 0.2859, 0.4804], ["Hf", "2i", 0.2183, 0.2916, 0.9786], ["Hf", "2i", 0.2201, 0.794, 0.7704], ["Ti", "2i", 0.2484, 0.7938, 0.2731], ["O", "2i", 0.0391, 0.0346, 0.6243], ["O", "2i", 0.0505, 0.0217, 0.1219], ["O", "2i", 0.0613, 0.533, 0.6248], ["O", "2i", 0.0633, 0.5293, 0.1342], ["O", "2i", 0.4273, 0.6471, 0.407], ["O", "2i", 0.426, 0.6567, 0.9168], ["O", "2i", 0.4337, 0.137, 0.3383], ["O", "2i", 0.4449, 0.16, 0.8323]], "relaxed_in": "r²SCAN", "starting_structure": "an ordered model of a disordered alloy, made by putting other elements into a structure from the Materials Project or the Crystallography Open Database and relaxing it with the learned potential PET-OMat"}, "values": {"host_band_gap_eV": 4.67, "stable_charges": null, "transition_levels": [{"charges": "+2/0", "above_valence_band_eV": null, "below_conduction_band_eV": null}]}, "ground_state": {"method": "r²SCAN", "program": "our DFT code", "energy_above_hull_meV_per_atom": 27, "magnetic_order": "none"}, "notes_on_the_results": {"notes": ["VASP then relaxed the perfect cell and four of the defect's structures in HSE06, on the same lattice. The perfect cell's atoms moved by up to 0.02 Å, which gained 0.06 eV, and the defect's structures were given the same moves beforehand. The valence-band top is the perfect cell's highest level, moved by r²SCAN's step from its k-point to the true top. The gap of 4.67 eV is HSE06's by our DFT code on r²SCAN's structure, plus the 0.08 eV by which relaxing widened it at the cell's k-point. These values leave out spin–orbit coupling, which hardly changes the ground state's gap.", "The study in r²SCAN has these doubts. A hole traps itself beside it by 0.35 eV, and in the perfect crystal by 0.32 eV, so the defect hardly binds it, and the energy and levels at a charge of +1 aren't counted. Whether a charge more positive than 0 is stable isn't known, since that turns on an energy that this method can't give. The hybrid started only from its structures, so a level beside a charge of +1 isn't settled here either.", "With r²SCAN, VASP also relaxed the states that are stable or nearly so in a larger supercell, of 192 atoms whose images lie 13.4 Å apart, and corrected them likewise. That changed their energies by +0.10 eV at +2, +0.02 eV at +1 and 0.00 eV at 0. HSE06 wasn't run in that cell, and its energies at those charges are given the same changes.", "As the Fermi level rises through the gap, the defect's charge seems to go from +2 to 0. (+2/0) isn't settled, and came out 0.47 eV above the valence-band top and 4.20 eV below the conduction-band bottom. It takes more than one electron at once (negative U), and there the charge +1 lies 0.28 eV higher. No negative state was found to be stable in the gap.", "Counting from the valence-band top, the study from r²SCAN's energies, in HSE06's gap of 4.59 eV on r²SCAN's structure, has (+2/+1) at 0.24 eV; (+1/0) at 0.35 eV. That study's energy at a charge of +1 isn't plain r²SCAN's, whose self-interaction tends to spread a carrier. The trapped hole's energy is taken from its orbital, as calculated in the same structure without that carrier. Not all of that study's levels are settled.", "At a charge of 0, it has 7 O at 2.02 to 2.29 Å, where Ti had 7 O at 1.86 to 2.41 Å. At a charge of +2, it has 7 O at 2.02 to 2.27 Å, where Ti had 5 O at 1.86 to 2.10 Å, and lies 0.3 Å off the site, and one O atom has moved 1.0 Å off its site, and two O have formed a bond of 1.47 Å.", "The defect's own relaxation in HSE06 gained 0.03 eV at +2, 0.05 eV at +1 and 0.01 eV at 0. With self-interaction taken out, the study in r²SCAN traps a hole 0.35 eV from the valence-band top, at a charge of +1. Methods can differ by half an eV or more on such a carrier, even on one structure.", "The following capture's numbers are only for information, and aren't settled, since one of its two states isn't counted as stable. At a charge of +2 the defect can capture an electron from the conduction-band bottom, which frees 3.91 eV. The atoms then move, by 6.5 amu^½ Å in mass-weighted distance, and give 3.30 eV to phonons, so the emission peaks at 0.61 eV. Of that relaxation, 0.15 eV is the correction for the cell's size, mostly for the ions' polarisation beyond it. The motion and its forces are only those within the cell. By the forces that set off that motion, the phonons' mean energy is 36 meV, and so the Huang–Rhys factor is 91. That makes the band 0.81 eV wide at half its height in the cold, and 1.05 eV at 300 K. The two states' parabolas cross 0.03 eV up, which is the classical barrier to capture without light. Any error in HSE06's gap passes into these energies. This capture is at the level (+2/+1), 0.75 eV above the valence-band top and 3.91 eV below the conduction-band bottom. That isn't among the levels above, since the state at a charge of +1 misses being stable by 0.28 eV where it comes nearest. In that state, with one unpaired electron and 66% of the atoms' spin on one O, it has 7 O at 2.02 to 2.24 Å, where Ti had 7 O at 1.86 to 2.41 Å."]}, "run_times": {"this_property": ["Our DFT code, r²SCAN single point (24 atoms, 40 k-points): 21 s on 4 vCPUs (Intel Xeon 6975P-C).", "Our DFT code, HSE06 single point with band energies (24 atoms, 18 k-points, bands at 7 k-points): 2.8 min on 16 vCPUs (AMD EPYC).", "Our DFT code, r²SCAN single point with band energies (24 atoms, 72 k-points, bands at 4 k-points): 32 s on 4 vCPUs (Intel Xeon 6975P-C).", "Our DFT code, r²SCAN DFPT Γ-point phonons, permittivity and Born charges with their ground state (24 atoms, 40 k-points, further k-points of its own for the field's response): 3.3 min on 16 vCPUs (Intel Xeon).", "pydefect, finite-size charge corrections, 52 runs: 2 to 10 s each on 4 vCPUs, summing to 2.4 min.", "Its runs, timed or not, include those on the perfect crystal, and the semilocal search for the defect's structures."]}}